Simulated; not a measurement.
{"formula": "CrFeB", "space_group": "Ima2", "property": "optical response and colour of a metal", "method": {"name": "r²SCAN", "program": "dft", "known_error": "In our tests on 21 metals, its reflectance near 633 nm missed the measured one by 4 percentage points in the median, but by 19 to 28 in copper, TiN and AuAl₂, and in an earlier test by 38 in VN."}, "notes": ["The spectrum is that of independent particles, without local fields or spin–orbit coupling. The free electrons' damping isn't calculated, but taken as 0.1 eV. The transitions between bands are smeared by 0.1 eV, and their lifetimes, which would smooth peaks and dips, are left out.", "A reflectance is a flat surface's at normal incidence, and the colour is that of its mirror reflection in daylight. They and ε are means over polarisations. The film is free-standing and has that mean ε, and the sunlight is AM1.5G. The sphere is far smaller than the wavelength, and a value for a range is a mean over photon energy.", "These are the figures of the magnetic order that is given, and can change much with that order. The plasma energy and colour can be far off if the moments are false.", "The lowest plasmon is taken as the first energy at which ε₁ rises through zero with an ε₂ under 2, or under 5 if that zero is sharp. The strongest peak of energy loss can lie far higher. Over 8 eV ε₁ often grazes zero, so the plasmon can be many eV wide, and another zero could have counted. Its energy hasn't been tested against measurement.", "The remaining notes are on the crystal's structure and ground state.", "r²SCAN puts the magnetic metals Cr, Fe and Co too low in energy beside many of their compounds, so one that has been made can seem unstable, most of all where that element is among its competing phases.", "r²SCAN can give a metal moments that are too large, or that the real one lacks, and can choose the wrong order."], "caution": "The crystal's structure or ground state is in some doubt; see the notes after the results.", "values": {"unscreened_plasma_energy_of_free_electrons_eV": 2.22, "least_unscreened_plasma_energy_over_polarisations_eV": 1.92, "polarisation_of_plasmon_and_onset": "along a", "lowest_plasmon_eV": 23.11, "interband_onset_eV": null, "reflectance_percent": {"450 nm": 53, "550 nm": 57, "633 nm": 56, "650 nm": 56}, "permittivity_at_633_nm": {"ε1": 7.0, "ε2": 28}, "interband_ε2": {"0.5 eV": 65, "0.75 eV": 51, "1 eV": 51, "1.25 eV": 38, "1.5 eV": 34, "2 eV": 29, "3 eV": 18, "5 eV": 13}, "colour_CIELAB": {"L*": 80, "a*": 0, "b*": 4, "C*": 4}, "sunlight_absorbed_by_an_opaque_piece_percent": 41, "daylight_through_a_10_nm_film_percent": 17, "width_of_hyperbolic_range_eV": 0.0, "absorption_of_a_small_sphere_in_water_um2_per_um3": {"400 to 700 nm": 11, "700 to 1350 nm": 3.6}, "mean_interband_ε2_from_800_to_2500_nm": 47}, "structure": {"cell": {"a": 4.206, "b": 5.119, "c": 5.108}, "sites": [["Cr", "4b", 0.25, 0.161, 0], ["Fe", "4b", 0.25, 0.6678, 0.1823], ["B", "4a", 0, 0, 0.3486]], "relaxed_in": "r²SCAN", "starting_structure": "a calculated one from the Open Quantum Materials Database"}, "ground_state": {"method": "r²SCAN", "program": "dft", "energy_above_hull_meV_per_atom": 114, "magnetic_order": "antiferromagnetic"}, "notes_on_the_results": {"notes": ["The free electrons' plasma energy is 2.22 eV (2.7 along a, 2.0 along b and 1.9 along c). The plasmon is given for light polarised along a, where the crystal conducts best. That polarisation's ε₁ first rises through zero at 0.36 eV, but with an ε₂ of 94 that is too damped to count as a plasmon. The lowest zero that is sharp, or has little loss, is the plasmon at 23.11 eV.", "For light polarised along a, the ε₂ of the transitions between bands is already over 1 at 0.3 eV, the lowest energy that is looked at, so no onset is given. A clear window, in which it stays under 1 just above the plasmon, is looked for only where the plasmon lies under 5 eV.", "At 633 nm, depending on the polarisation, it reflects 58% along a, 55% along b and 55% along c, a contrast of 3 points.", "The absorption of a small sphere of it in water has no strong, clear peak between 0.5 and 5 eV, but rises to 42 μm² per μm³ by 5 eV. The sphere's plasmon needs ε₁ near −3.5 and a small ε₂.", "From 3.44 eV to 3.82 eV, ε₁ is negative for one polarisation and positive for another, and that is the widest of several such stretches. But to count as hyperbolic it has to be larger in size than ε₂ in both, and no such range is 0.05 eV wide. Within that stretch it comes nearest at 3.60 eV, where ε is 2.6 + 14i along a, −0.35 + 17i along b and 0.98 + 17i along c.", "The remaining notes are on the crystal's structure and ground state.", "Learned potentials relaxed some other structures of this formula and put them higher, and DFT didn't calculate them, so one may still be lower."]}, "run_times": {"this_property": ["r²SCAN single point with independent-particle optics (6 atoms, 1,536 k-points, 74 bands, k·p interpolation between the k-points, spin-polarised): 2.1 min on 16 vCPUs (AMD EPYC)."]}}